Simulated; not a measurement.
{"formula": "Ta2CoIrSn2", "space_group": "Pm", "property": "elastic stiffness", "method": {"name": "r²SCAN, from the stresses under strains of about 1% with the atoms relaxed, at 0 K", "program": "dft", "known_error": "In our tests of r²SCAN on semiconductors and insulators without moments, the bulk modulus was typically 6% from the measured one (167 crystals), and the shear modulus 4%, mostly too high (57)."}, "notes": ["The constants are the independent ones, in Voigt's notation, with x along a and y in the plane of a and b.", "The first three moduli are a polycrystal's, as Hill's means of Reuss's and Voigt's bounds, and they give the sound speeds and the Debye temperature. The hydrostatic bulk modulus is a single crystal's, in the limit of zero pressure. The minimum conductivity is Cahill's estimate of what vibrations alone would carry in the same solid fully disordered, at high temperature, and isn't the crystal's.", "An elastically stable crystal can still have unstable vibrations.", "The values leave out spin–orbit coupling.", "The remaining notes are on the crystal's structure and ground state.", "r²SCAN puts the magnetic metals Cr, Fe and Co too low in energy beside many of their compounds, so one that has been made can seem unstable, most of all where that element is among its competing phases.", "In an intermetallic compound, boride, carbide or silicide of a transition metal, the gap in r²SCAN can be too wide as well as too narrow.", "With spin–orbit coupling a gap in r²SCAN is usually too narrow, so it needn't be nearer the real one than the gap without."], "caution": "The crystal's structure or ground state is in some doubt; see the notes after the results.", "values": {"bulk_modulus_GPa": 187, "shear_modulus_GPa": 86.5, "young_modulus_GPa": 225, "poisson_ratio": 0.3, "elastically_stable": true, "elastic_constants_GPa": {"C11": 300, "C12": 131, "C13": 131, "C22": 296, "C23": 129, "C33": 301, "C44": 89.7, "C55": 89.8, "C66": 84.1, "C15": 2.9, "C25": -0.2, "C35": 1.1, "C46": -3.0}, "density_g_per_cm3": 12.7, "hydrostatic_bulk_modulus_GPa": 187, "bulk_modulus_bounds_GPa": [187, 187], "shear_modulus_bounds_GPa": [86.4, 86.6], "universal_anisotropy_index": 0.01, "bulk_over_shear_modulus": 2.16, "young_moduli_along_x_y_z_GPa": [221, 218, 223], "linear_compressibilities_along_x_y_z_per_TPa": [1.77, 1.82, 1.77], "longitudinal_sound_speed_km_per_s": 4.88, "transverse_sound_speed_km_per_s": 2.61, "mean_sound_speed_km_per_s": 2.92, "debye_temperature_K": 328, "minimum_lattice_thermal_conductivity_W_per_m_K": 0.8}, "structure": {"cell": {"a": 7.437, "b": 4.284, "c": 14.217, "beta": 99.85}, "sites": [["Ta", "1a", 0, 0, 0], ["Ta", "1a", 0.243, 0, 0.7491], ["Ta", "1a", 0.4911, 0, 0.49], ["Ta", "1a", 0.7519, 0, 0.2496], ["Ta", "1b", 0.2416, 0.5, 0.2491], ["Ta", "1b", 0.4888, 0.5, 0.9974], ["Ta", "1b", 0.7439, 0.5, 0.7468], ["Ta", "1b", 0.9935, 0.5, 0.4897], ["Co", "1a", 0.0589, 0, 0.187], ["Co", "1a", 0.3045, 0, 0.9361], ["Co", "1a", 0.8079, 0, 0.4301], ["Co", "1b", 0.3045, 0.5, 0.4297], ["Ir", "1a", 0.5546, 0, 0.6819], ["Ir", "1b", 0.0558, 0.5, 0.6827], ["Ir", "1b", 0.558, 0.5, 0.1858], ["Ir", "1b", 0.8077, 0.5, 0.9363], ["Sn", "1a", 0.1207, 0, 0.3709], ["Sn", "1a", 0.3593, 0, 0.1206], ["Sn", "1a", 0.6079, 0, 0.8742], ["Sn", "1a", 0.8655, 0, 0.6114], ["Sn", "1b", 0.1293, 0.5, 0.8755], ["Sn", "1b", 0.3648, 0.5, 0.6117], ["Sn", "1b", 0.6214, 0.5, 0.3764], ["Sn", "1b", 0.8821, 0.5, 0.1273]], "relaxed_in": "r²SCAN", "starting_structure": "a calculated one from the Open Quantum Materials Database"}, "ground_state": {"method": "r²SCAN", "program": "dft", "energy_above_hull_meV_per_atom": 21, "magnetic_order": "none"}, "notes_on_the_results": {"notes": ["The remaining notes are on the crystal's structure and ground state.", "The ground state's band edges weren't searched for again with spin–orbit coupling, so its gap with that may be too wide."]}, "run_times": {"this_property": ["r²SCAN relaxation in a fixed cell for the elastic constants, 9 runs (24 atoms, 40 k-points): from 33 s to 1.7 min (both of those: 4 steps) on 16 vCPUs, summing to 11 min."]}}